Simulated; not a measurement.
{"material": "amorphous SiO₂/largely crystalline HfO₂ with an oxide layer of 50% Ga and 50% Sc", "family": "dipole layers between amorphous silica and largely crystalline hafnia", "design": {"dopant": "Ga", "codopant": "Sc", "share": 50}, "added_cations_1e14_per_cm2": {"Ga": 3.63, "Sc": 3.63}, "method": "Learned potentials made this structure. NEP89 quenched the two films, and PET-MAD relaxed them, and then, with every mass set to 25 u, melted the middle of the stack at 5000 K, held it at 3200 K for 4.5 ps, cooled it to 1400 K in 9 ps and then to 100 K, and relaxed it. r²SCAN at 500 eV (PAW, Γ point, dipole correction) then relaxed it for up to 12 steps, towards 0.12 eV/Å. Atoms tagged 0 stayed where the potentials put them, and those tagged 2 moved as one body. The undoped stacks' and crystalline oxides' values were calculated beforehand in the DFT code, with the same PAW files. A threshold shift is the vacuum step of a blank, which is the same stack with a layer of HfO₂, less this stack's.", "check_against_measurements": "This method missed its check: for six elements, differences between mean shifts were 0.32 V off, where 0.25 was allowed and predicting no change gives 0.44. That supports a large change's direction, and not its size. The other quantities are unchecked. No measured shift was compared for Ga. Measured with Sc alone, in other stacks: −0.05 V for a whole film of its oxide, with fixed charge taken out (Adachi et al., ECS Transactions 11(4), 157, 2007).", "limits": "There is no silicon channel, gate metal or fixed charge, and the layer was put at the interface by hand. The potentials have no explicit long-range electrostatics. PET-MAD's energies favour large dipoles more than r²SCAN's do, so it probably exaggerates differences between layers. The slab's free faces can set its gap. The melt's height is fixed by an assumed volume for each oxide, which the added thickness mostly repeats.", "note": "This is one small glass. Its step scatters from glass to glass by 0.6 to 1.2 V, depending on the layer, so only the mean of many is a prediction. A state's shares are as the DFT code divides it among the atoms, and another division would give other shares.", "zero_of_the_shifts": "The blank only adds HfO₂ to HfO₂, which should shift nothing, yet its vacuum step lies 0.26 ± 0.05 V from that of the stack with no layer, for an unknown cause. So the zero of these shifts is unsure by about that much, and those from the blank were mostly more negative than the measured ones. This layer's mean shift is negative from the blank and positive from the stack with no layer, so the calculation doesn't show which way it moves a threshold.", "threshold_shift_of_all_cells_V": {"mean": -0.052, "standard_error": 0.061, "cells": 126, "mean_from_the_stack_with_no_layer": 0.207}, "r2SCAN": {"vacuum_step_hafnia_less_silica_eV": -0.848, "slab_gap_eV": 4.317, "highest_filled_state_shares": {"O": 0.95, "Si": 0.0, "Hf": 0.04, "Sc": 0.0, "Ga": 0.0}, "lowest_empty_state_shares": {"O": 0.57, "Si": 0.02, "Hf": 0.17, "Sc": 0.07, "Ga": 0.17}, "threshold_shift_V": -0.744, "largest_force_left_eV_per_angstrom": 0.086, "dopants": {"Ga": {"effective_coordination_number": 3.95, "oxygen_bond_angstrom": 1.867, "share_of_its_oxygens_on_Si": 0.21, "share_of_its_oxygens_on_Hf": 0.57}, "Sc": {"effective_coordination_number": 5.11, "oxygen_bond_angstrom": 2.09, "share_of_its_oxygens_on_Si": 0.39, "share_of_its_oxygens_on_Hf": 0.5}}, "Si_O_Si_bridges": 45, "oxygens_on_one_Si": 6, "O_O_bonds": 0}, "structure_from_the_learned_potentials": {"cell_angstrom": [10.5, 10.5, 29.0], "elements": "O O O Si O O Si O O Si Si Si O O Si Si O Si O Si O Si Si Si O O Si O Si O O O Si Si O O Si O O Si O O Si O O O O O O O O O O Si O Si Si O O Si O O O O O O O O Si O O O O O O O Hf Hf Hf Hf Hf Hf O Hf O Hf O O O O Hf O Hf O O O Hf O O Hf O O O O O O Hf Hf O O O O Hf Hf O O O O O O O O O O Hf O O O O O Hf Hf Hf Hf O Hf O Hf O O O O O Hf O Sc O Ga O Sc O O O O O Ga O O Ga Ga Sc O Sc O", "tags": "10010000100000111011110111110010001010000100001011110011000110000111010121122221211111121222112222112211111121212121211121222121221122221212122111111111111111111111", "positions_angstrom": [[1.584, 10.262, 13.205], [1.394, 6.51, 7.699], [8.62, 4.161, 5.442], [0.619, 6.614, 11.372], [8.257, 10.079, 8.981], [5.277, 7.773, 5.913], [3.845, 8.242, 6.481], [9.301, 0.424, 6.88], [4.919, 8.29, 10.455], [4.896, 7.31, 9.192], [1.675, 0.043, 9.067], [8.517, 4.153, 8.569], [9.757, 8.275, 7.613], [2.667, 0.768, 8.03], [7.909, 10.334, 10.544], [7.142, 2.468, 11.31], [5.765, 2.278, 12.206], [6.628, 7.547, 6.767], [4.407, 5.966, 9.999], [2.677, 0.275, 12.108], [4.071, 2.063, 10.177], [7.855, 9.308, 13.173], [4.367, 3.67, 6.484], [5.364, 9.327, 11.568], [8.512, 9.274, 11.647], [10.068, 5.457, 11.83], [8.473, 5.12, 11.542], [0.524, 7.869, 12.412], [2.022, 5.938, 6.316], [6.277, 7.185, 8.334], [6.279, 10.344, 10.723], [3.202, 4.806, 6.35], [3.911, 0.792, 7.019], [8.727, 9.536, 7.531], [6.51, 2.736, 9.804], [3.847, 7.892, 8.085], [1.216, 8.678, 13.617], [3.892, 2.138, 6.061], [4.679, 3.568, 8.074], [0.535, 7.675, 8.419], [0.061, 2.708, 6.61], [8.02, 3.626, 11.991], [7.195, 4.681, 6.112], [7.486, 8.92, 6.699], [1.434, 8.998, 8.663], [0.747, 5.16, 5.599], [1.173, 2.364, 15.053], [3.81, 9.864, 6.239], [0.173, 7.109, 9.897], [8.254, 1.308, 11.08], [6.283, 8.768, 12.811], [3.095, 1.777, 12.527], [7.202, 4.192, 7.65], [10.064, 4.243, 6.261], [7.544, 6.12, 12.386], [3.751, 5.695, 11.487], [5.148, 2.332, 9.002], [7.341, 6.294, 6.051], [0.371, 0.977, 8.866], [4.24, 2.582, 11.706], [2.085, 0.087, 10.628], [2.702, 7.331, 5.727], [9.688, 4.899, 7.712], [8.979, 2.593, 8.686], [5.714, 4.137, 5.634], [2.168, 6.106, 11.434], [4.487, 6.34, 12.812], [8.321, 5.028, 9.912], [9.943, 1.676, 7.734], [2.581, 8.07, 14.114], [5.21, 1.019, 8.015], [4.052, 9.925, 12.27], [9.926, 0.835, 23.558], [8.11, 1.659, 17.933], [8.124, 4.488, 17.912], [1.177, 3.229, 21.543], [2.929, 4.646, 22.024], [1.176, 1.983, 23.13], [8.182, 7.228, 23.134], [9.923, 5.677, 18.149], [6.428, 4.647, 22.023], [8.088, 3.097, 19.45], [2.941, 1.923, 19.654], [8.182, 8.17, 19.378], [1.416, 4.098, 17.724], [3.074, 0.491, 18.175], [9.913, 4.974, 16.01], [8.188, 8.477, 21.551], [4.741, 4.49, 17.93], [1.178, 5.756, 21.743], [9.929, 9.892, 22.036], [1.18, 8.478, 21.55], [1.196, 2.914, 19.453], [9.897, 7.064, 19.725], [9.932, 8.524, 23.513], [2.928, 8.526, 23.506], [8.178, 1.981, 23.128], [2.926, 3.278, 23.499], [6.79, 5.67, 15.821], [2.966, 5.672, 18.265], [9.927, 3.277, 23.504], [4.677, 0.508, 21.74], [9.915, 9.64, 19.923], [6.49, 7.039, 19.024], [6.414, 9.531, 19.872], [1.202, 6.669, 17.895], [4.702, 8.169, 19.367], [1.2, 4.14, 15.734], [4.68, 5.76, 21.735], [8.786, 7.198, 17.477], [6.425, 3.277, 23.494], [2.901, 4.418, 19.873], [2.926, 9.894, 22.033], [6.452, 0.435, 18.253], [2.933, 6.083, 23.552], [6.442, 4.316, 19.965], [8.18, 0.504, 21.744], [10.006, 4.404, 19.789], [0.489, 9.258, 17.676], [9.937, 1.915, 19.684], [2.927, 0.838, 23.555], [4.404, 6.967, 17.655], [1.176, 0.506, 21.746], [4.675, 3.234, 21.54], [6.427, 9.895, 22.032], [4.735, 1.625, 17.931], [6.429, 6.084, 23.551], [5.058, 7.672, 15.104], [8.184, 3.228, 21.542], [8.18, 5.757, 21.74], [9.816, 0.439, 18.286], [4.786, 3.093, 19.438], [4.676, 1.984, 23.124], [4.681, 7.23, 23.13], [9.928, 6.082, 23.556], [9.929, 4.644, 22.028], [9.525, 0.368, 16.128], [1.18, 7.229, 23.135], [1.18, 1.331, 17.825], [6.43, 8.526, 23.504], [2.825, 9.63, 19.688], [4.679, 8.482, 21.548], [6.425, 0.837, 23.553], [1.086, 8.222, 19.366], [2.933, 7.118, 19.7], [1.058, 0.473, 15.553], [7.932, 0.288, 13.72], [8.093, 4.326, 16.032], [0.282, 8.994, 14.878], [9.313, 8.702, 16.219], [7.845, 2.843, 15.145], [2.723, 5.353, 15.373], [2.952, 10.465, 16.153], [6.43, 1.835, 19.756], [3.843, 4.119, 11.777], [6.008, 5.87, 17.554], [8.147, 8.216, 14.374], [8.149, 9.591, 17.942], [7.888, 1.084, 15.374], [3.618, 6.666, 14.463], [6.594, 6.812, 13.978], [4.759, 9.565, 17.879], [4.736, 9.513, 15.82], [6.382, 0.176, 16.11]]}, "structure_after_r2SCAN": {"cell_angstrom": [10.5, 10.5, 29.0], "elements": "O O O Si O O Si O O Si Si Si O O Si Si O Si O Si O Si Si Si O O Si O Si O O O Si Si O O Si O O Si O O Si O O O O O O O O O O Si O Si Si O O Si O O O O O O O O Si O O O O O O O Hf Hf Hf Hf Hf Hf O Hf O Hf O O O O Hf O Hf O O O Hf O O Hf O O O O O O Hf Hf O O O O Hf Hf O O O O O O O O O O Hf O O O O O Hf Hf Hf Hf O Hf O Hf O O O O O Hf O Sc O Ga O Sc O O O O O Ga O O Ga Ga Sc O Sc O", "tags": "10010000100000111011110111110010001010000100001011110011000110000111010121122221211111121222112222112211111121212121211121222121221122221212122111111111111111111111", "positions_angstrom": [[1.49, 10.293, 13.061], [1.394, 6.51, 7.699], [8.62, 4.161, 5.442], [0.602, 6.542, 11.304], [8.257, 10.079, 8.981], [5.277, 7.773, 5.913], [3.845, 8.242, 6.481], [9.301, 0.424, 6.88], [4.72, 8.362, 10.384], [4.896, 7.31, 9.192], [1.675, 0.043, 9.067], [8.517, 4.153, 8.569], [9.757, 8.275, 7.613], [2.667, 0.768, 8.03], [7.868, 10.294, 10.519], [7.159, 2.424, 11.299], [5.788, 2.224, 12.195], [6.628, 7.547, 6.767], [4.442, 5.966, 10.0], [2.665, 0.318, 12.082], [4.073, 2.064, 10.176], [7.729, 9.153, 13.005], [4.367, 3.67, 6.484], [5.27, 9.339, 11.494], [8.461, 9.145, 11.523], [9.994, 5.488, 11.865], [8.418, 5.1, 11.511], [0.707, 7.804, 12.312], [2.022, 5.938, 6.316], [6.277, 7.185, 8.334], [6.232, 10.327, 10.668], [3.202, 4.806, 6.35], [3.911, 0.792, 7.019], [8.727, 9.536, 7.531], [6.516, 2.721, 9.799], [3.847, 7.892, 8.085], [1.164, 8.728, 13.536], [3.892, 2.138, 6.061], [4.679, 3.568, 8.074], [0.535, 7.675, 8.419], [0.061, 2.708, 6.61], [8.08, 3.574, 11.93], [7.195, 4.681, 6.112], [7.486, 8.92, 6.699], [1.434, 8.998, 8.663], [0.747, 5.16, 5.599], [0.702, 2.47, 14.584], [3.81, 9.864, 6.239], [0.124, 7.074, 9.862], [8.249, 1.251, 11.059], [6.185, 8.613, 12.612], [3.097, 1.805, 12.519], [7.202, 4.192, 7.65], [10.064, 4.243, 6.261], [7.375, 6.032, 12.262], [3.694, 5.654, 11.431], [5.148, 2.332, 9.002], [7.341, 6.294, 6.051], [0.371, 0.977, 8.866], [4.276, 2.571, 11.705], [2.158, 0.093, 10.589], [2.702, 7.331, 5.727], [9.688, 4.899, 7.712], [8.979, 2.593, 8.686], [5.714, 4.137, 5.634], [2.088, 5.883, 11.267], [4.266, 6.402, 12.768], [8.32, 5.043, 9.885], [9.943, 1.676, 7.734], [2.519, 8.236, 14.232], [5.21, 1.019, 8.015], [4.032, 9.955, 12.334], [9.417, 0.712, 23.077], [7.611, 1.571, 17.459], [7.638, 4.408, 17.462], [0.668, 3.105, 21.061], [2.42, 4.522, 21.542], [0.667, 1.86, 22.649], [7.673, 7.104, 22.652], [9.451, 5.587, 17.725], [5.919, 4.523, 21.542], [7.583, 2.988, 18.983], [2.424, 1.81, 19.215], [7.701, 8.073, 18.916], [0.836, 4.035, 17.223], [2.562, 0.384, 17.754], [9.41, 4.991, 15.518], [7.679, 8.354, 21.069], [4.247, 4.336, 17.46], [0.669, 5.633, 21.262], [9.42, 9.768, 21.555], [0.671, 8.354, 21.069], [0.696, 2.832, 18.969], [9.416, 6.944, 19.291], [9.423, 8.4, 23.031], [2.419, 8.402, 23.025], [7.669, 1.857, 22.647], [2.417, 3.155, 23.017], [6.291, 5.5, 15.452], [2.477, 5.561, 17.727], [9.418, 3.153, 23.022], [4.168, 0.384, 21.258], [9.394, 9.521, 19.468], [6.015, 6.92, 18.612], [5.905, 9.411, 19.382], [0.698, 6.595, 17.415], [4.21, 8.056, 18.866], [0.713, 4.23, 15.247], [4.17, 5.637, 21.254], [8.319, 7.12, 17.068], [5.916, 3.154, 23.013], [2.37, 4.306, 19.356], [2.417, 9.77, 21.551], [5.943, 0.324, 17.791], [2.424, 5.96, 23.07], [5.933, 4.215, 19.467], [7.671, 0.38, 21.263], [9.51, 4.295, 19.329], [0.094, 9.208, 17.306], [9.428, 1.827, 19.258], [2.418, 0.714, 23.073], [3.973, 6.812, 17.187], [0.666, 0.382, 21.264], [4.166, 3.11, 21.058], [5.918, 9.771, 21.55], [4.226, 1.5, 17.51], [5.92, 5.96, 23.069], [4.926, 7.736, 14.926], [7.674, 3.105, 21.061], [7.671, 5.633, 21.258], [9.33, 0.363, 17.89], [4.266, 2.964, 18.97], [4.167, 1.86, 22.643], [4.172, 7.106, 22.648], [9.419, 5.958, 23.074], [9.42, 4.52, 21.546], [9.119, 0.313, 15.767], [0.67, 7.105, 22.653], [0.673, 1.29, 17.382], [5.921, 8.402, 23.022], [2.343, 9.506, 19.26], [4.17, 8.359, 21.066], [5.916, 0.714, 23.071], [0.622, 8.09, 18.93], [2.456, 6.996, 19.181], [0.607, 0.604, 15.192], [7.68, 0.147, 13.48], [7.652, 4.234, 15.586], [0.023, 9.03, 14.585], [9.02, 8.626, 15.907], [7.476, 2.753, 14.691], [2.355, 5.421, 15.23], [2.481, 10.588, 15.727], [5.941, 1.723, 19.289], [3.954, 4.117, 11.786], [5.584, 5.67, 17.227], [7.996, 8.053, 14.166], [7.688, 9.508, 17.483], [7.469, 1.023, 15.076], [3.456, 6.689, 14.485], [6.324, 6.751, 13.795], [4.226, 9.46, 17.383], [4.227, 9.563, 15.303], [5.887, 0.186, 15.674]]}, "run_times": ["melt and quench of 2 cells with the learned potential PET-MAD, 64 runs (164 atoms): 2,582 to 6,351 s each on 4 vCPUs (AMD EPYC, Intel Xeon).", "r²SCAN relaxation, 127 runs (164 atoms): 113 to 1,102 s each on 16 vCPUs (AMD EPYC, Intel Xeon).", "HSE06 single point, 4 runs (164 atoms): 692 to 893 s each on 16 vCPUs (AMD EPYC, Intel Xeon)."]}